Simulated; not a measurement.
{"formula": "TiAsSe", "space_group": "Immm", "property": "Bader charges", "method": {"name": "r²SCAN, with Bader's analysis of the density", "program": "our DFT code", "known_error": "In our tests on over 100 crystals, our DFT code's and VASP's mean charges of an element differed by 0.01 e in the median, and by about 0.3 e at most, in perchlorates, where our DFT code's match a calculation with all the electrons."}, "notes": ["A Bader charge is not an oxidation state: in a salt it's usually smaller, and in an alloy it also counts how the atoms share the space.", "Our own script averages the atoms' charges, and gives any maximum of the density on a bond between two like atoms of a non-metal or metalloid to those atoms.", "Electrons between the atoms, as in an electride, count as an atom's unless the density has a maximum there."], "structure": {"cell": {"a": 3.492, "b": 5.086, "c": 12.191}, "sites": [["Ti", "4i", 0, 0, 0.3703], ["As", "4g", 0, 0.2432, 0], ["Se", "4j", 0.5, 0, 0.2116]], "relaxed_in": "r²SCAN", "starting_structure": "a calculated one from the Alexandria database"}, "values": {"mean_charges_e": {"Ti": 1.56, "As": -0.7, "Se": -0.86}, "mean_basin_volumes_Å3": {"Ti": 9.9, "As": 21.3, "Se": 23.0}}, "ground_state": {"method": "r²SCAN", "program": "our DFT code", "energy_above_hull_meV_per_atom": 20, "magnetic_order": "none"}, "run_times": {"this_property": ["Our DFT code, r²SCAN single point with Bader charges (6 atoms, 800 k-points): 21 s on 4 vCPUs (AMD EPYC)."]}}